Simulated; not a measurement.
{"formula": "K2Fe4Cm2O11", "space_group": "Cmmm", "property": "electric field gradients and quadrupole couplings", "method": {"name": "r²SCAN+U (U = 2.5 eV on Fe)", "program": "dft", "known_error": "In our tests on 74 crystals, none a known magnet or with a U, 83 quadrupole couplings lay typically 10% from the measured ones, but small ones can be far off, and in four salts with nearly degenerate d orbitals Fe's Mössbauer splittings were mostly 1.6 to 3 times too large."}, "notes": ["The gradients are for atoms at rest. Vzz is the tensor's principal value of largest size. A coupling is the size of eQVzz/h, for the isotope's tabulated quadrupole moment Q (Stone, IAEA, INDC(NDS)-0833, 2021). A site's number counts its element's sites in the structure's order.", "Spin–orbit coupling is left out, which can move the gradients at and beside Cm. In our tests it moved some heavy elements' by next to nothing, and Bi's in Bi₂Se₃ by over half.", "The gradients are those of the magnetic state, whose order, uneven filling of the orbitals or slight distortion can give a site a gradient or an asymmetry that the structure's symmetry forbids. Where it makes a site's atoms differ, the largest is given. An NQR line leaves out the hyperfine field of that order, which would split it.", "The remaining notes are on the crystal's structure and ground state.", "Nearly all the compounds of Cm from which the hull is built are copies of like elements' compounds, so a missing competing phase is likelier than usual.", "r²SCAN+U can choose the wrong magnetic order, or give one to a crystal that really has none."], "caution": "Some of these results are doubtful; see the notes after them.", "values": {"sites": {"K": {"Vzz_1e21_V_per_m2": 1.96, "asymmetry": 0.38, "Vzz_axis": "at 79° to its shortest bond (to O)", "isotope": "39K", "quadrupole_coupling_size_MHz": 2.86, "highest_NQR_line_MHz": 1.46}, "Fe1": {"Vzz_1e21_V_per_m2": -3.79, "asymmetry": 0.95}, "Fe2": {"Vzz_1e21_V_per_m2": 7.04, "asymmetry": 0.43}, "Cm": {"Vzz_1e21_V_per_m2": null}, "O1": {"Vzz_1e21_V_per_m2": 9.77, "asymmetry": 0.01, "isotope": "17O", "quadrupole_coupling_size_MHz": 6.04, "highest_NQR_line_MHz": 1.81}, "O2": {"Vzz_1e21_V_per_m2": 8.81, "asymmetry": 0.21, "isotope": "17O", "quadrupole_coupling_size_MHz": 5.45, "highest_NQR_line_MHz": 1.62}, "O3": {"Vzz_1e21_V_per_m2": 7.64, "asymmetry": 0.33, "isotope": "17O", "quadrupole_coupling_size_MHz": 4.73, "highest_NQR_line_MHz": 1.39}, "O4": {"Vzz_1e21_V_per_m2": 6.67, "asymmetry": 0.08, "isotope": "17O", "quadrupole_coupling_size_MHz": 4.13, "highest_NQR_line_MHz": 1.24}, "O5": {"Vzz_1e21_V_per_m2": 6.85, "asymmetry": 0.15, "isotope": "17O", "quadrupole_coupling_size_MHz": 4.24, "highest_NQR_line_MHz": 1.27}}}, "structure": {"cell": {"a": 7.832, "b": 15.354, "c": 3.833}, "sites": [["K", "4e", 0.25, 0.25, 0], ["Fe", "4j", 0, 0.1294, 0.5], ["Fe", "4j", 0, 0.3714, 0.5], ["Cm", "4g", 0.2674, 0, 0], ["O", "2c", 0.5, 0, 0.5], ["O", "4i", 0, 0.0927, 0], ["O", "4i", 0, 0.3867, 0], ["O", "4j", 0, 0.2503, 0.5], ["O", "8q", 0.2366, 0.1017, 0.5]], "relaxed_in": "r²SCAN+U (U = 2.5 eV on Fe)", "starting_structure": "a guess, made by putting other elements into another crystal's structure, with its cell estimated from like compounds, by learned potentials and a fit to DFT's volumes"}, "ground_state": {"method": "r²SCAN+U", "program": "dft", "energy_above_hull_meV_per_atom": 29, "magnetic_order": "antiferromagnetic", "kind_of_order_is_decided_in_this_method": false}, "notes_on_the_results": {"notes": ["In 10²¹ V/m², Vzz comes out as +10.8 (asymmetry 0.28) at Cm. That isn't given as a value, since the f shell may be partly filled, and this calculation can't be relied on for which of its orbitals are filled.", "At Fe1, Fe2, O1, O2, O3, O4 and O5, a coarser mesh of k-points may change the gradient by up to a quarter, or by 0.04 × 10²¹ V/m² where it is small.", "Where the asymmetry is near 1, Vzz's sign and axis say little.", "The remaining notes are on the crystal's structure and ground state.", "The magnetic order is undecided, since the lowest states are too close to rank with confidence.", "The electrons with a U may settle in several states, and this is the lowest that a search found in this cell.", "The crystal comes out as a metal with its U, which suits insulators: a U favours moments, and an order of charges or orbitals that would open a gap can be missed."]}, "run_times": {"this_property": ["r²SCAN+U single point with electric field gradients, 2 runs (38 atoms, spin-polarised): 39 s (112 k-points) and 2.1 min (252 k-points) on 16 vCPUs."]}}